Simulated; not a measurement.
{"material": "amorphous Si₀.₆La₀.₄O₁.₈ on monolayer WSe₂", "family": "amorphous insulators on monolayer channels", "design": {"channel": "WSe2", "host": "Si", "guest": "La", "share": 0.4, "nitrogen": 0}, "what": "one cell of amorphous Si₀.₆La₀.₄O₁.₈", "formula": "La16O72Si24", "method": "Quenched from the melt with the learned potential PET-MAD, which also gave the vibrations, and relaxed with its cell in r²SCAN (our DFT code). The gap with vibrations is from one snapshot, so its difference from the gap at rest is noisy. A gap is at Γ. It passes over one filled level for every 20 anions, and up to as many empty ones that are spread over fewer than ten atoms. The optical permittivity is from r²SCAN in VASP.", "check_against_measurements": {"summary": "This method failed its check, against 20 barriers for holes by photoemission on MoS₂ and WS₂ of one or more layers. A change of insulator was 1.31 eV off (root mean square), where 0.5 was allowed and predicting no change gives 1.28. The values were 1.0 eV off, and the worst, one each of TiO₂ and ZnO, 2.5 eV. Three changes of channel on silica were 0.95 eV off, against 0.57. Six conduction edges by internal photoemission were from 0.4 eV too low to 1.4 eV too high. These figures are from before hydrogen was tethered to the anions in the melt. The channel's gap, which the barrier for electrons subtracts, is unchecked, as are the density, the permittivity and the bonds.", "properties": {}}, "caveats": ["By our own rule, a cell is partly crystallised if its cations' strongest Bragg peak is over half a perfect crystal's. Glassy ones have 0.15 to 0.4 of it, and some lie between.", "The hybrid's gaps of these glasses can miss those of real films by about 2 eV either way. Silica's is 9.9 eV against a measured 8.9 (Afanas'ev and Stesmans, 2000)."], "quench_ps": 14.1, "partly_crystallised": false, "density_g_cm3": 4.022, "optical_permittivity_zz": 2.896, "gap_ev": {"r2scan": 4.66, "hse06": 5.928, "dielectric_dependent_pbe0": 7.573, "dielectric_dependent_pbe0_with_vibrations": 7.273}, "cations": {"La": {"anions_around": 7.0, "median_bond_angstrom": 2.494}, "Si": {"anions_around": 4.0, "median_bond_angstrom": 1.629}}, "largest_force_left_ev_angstrom": 0.05, "structure_from_learned_potential": {"lattice_angstrom": [[11.818, 0.0, 0.0], [0.0, 11.818, 0.0], [0.0, 0.0, 11.818]], "sites_fractional": [["O", 0.5864, 0.3365, 0.0892], ["O", 0.1706, 0.315, 0.7947], ["O", 0.729, 0.9342, 0.8249], ["O", 0.4862, 0.2093, 0.6168], ["Si", 0.2559, 0.9394, 0.7954], ["Si", 0.5712, 0.9863, 0.3311], ["La", 0.7304, 0.6708, 0.0045], ["Si", 0.3834, 0.543, 0.4418], ["O", 0.3546, 0.4553, 0.9184], ["O", 0.7252, 0.8387, 0.1433], ["O", 0.1162, 0.0864, 0.2686], ["Si", 0.2533, 0.0668, 0.2643], ["O", 0.5851, 0.124, 0.3297], ["O", 0.919, 0.0472, 0.7691], ["O", 0.8207, 0.1751, 0.316], ["Si", 0.9962, 0.5205, 0.6751], ["La", 0.6724, 0.5138, 0.363], ["O", 0.4395, 0.6692, 0.4332], ["O", 0.9255, 0.6138, 0.3177], ["La", 0.264, 0.092, 0.5549], ["O", 0.3396, 0.6414, 0.0494], ["La", 0.1932, 0.4888, 0.1651], ["O", 0.277, 0.9307, 0.2723], ["Si", 0.6532, 0.3758, 0.7929], ["O", 0.3412, 0.207, 0.9565], ["O", 0.7825, 0.2658, 0.0074], ["Si", 0.9675, 0.4836, 0.3546], ["O", 0.0334, 0.3925, 0.631], ["O", 0.5144, 0.4825, 0.2319], ["O", 0.4922, 0.9345, 0.4261], ["O", 0.2695, 0.0759, 0.7727], ["O", 0.7054, 0.9466, 0.3353], ["O", 0.5099, 0.9883, 0.7884], ["La", 0.4434, 0.3067, 0.3169], ["O", 0.1798, 0.7243, 0.4575], ["O", 0.2892, 0.8795, 0.6743], ["O", 0.9029, 0.826, 0.7401], ["O", 0.0935, 0.6095, 0.6261], ["O", 0.0768, 0.1799, 0.6437], ["Si", 0.6993, 0.2032, 0.3645], ["Si", 0.8673, 0.9311, 0.8201], ["Si", 0.6184, 0.2004, 0.6172], ["O", 0.1206, 0.9164, 0.8159], ["Si", 0.9953, 0.5414, 0.9435], ["O", 0.9876, 0.0967, 0.0289], ["O", 0.5418, 0.5443, 0.0094], ["O", 0.2839, 0.543, 0.5394], ["O", 0.9396, 0.7639, 0.4986], ["Si", 0.5872, 0.4716, 0.1194], ["O", 0.5288, 0.9453, 0.2035], ["Si", 0.5559, 0.6082, 0.7672], ["La", 0.3648, 0.7287, 0.2564], ["Si", 0.4121, 0.571, 0.9574], ["O", 0.1785, 0.7105, 0.1953], ["O", 0.9414, 0.4209, 0.9909], ["O", 0.8583, 0.4266, 0.4089], ["O", 0.0149, 0.5253, 0.8096], ["Si", 0.5843, 0.8351, 0.1379], ["La", 0.8822, 0.1966, 0.6455], ["O", 0.8973, 0.9066, 0.9536], ["Si", 0.1615, 0.5973, 0.5035], ["Si", 0.7941, 0.9064, 0.2408], ["O", 0.556, 0.4667, 0.7647], ["La", 0.0801, 0.8313, 0.6283], ["O", 0.0557, 0.8911, 0.1078], ["O", 0.1446, 0.2576, 0.0618], ["O", 0.1289, 0.9655, 0.4992], ["Si", 0.1369, 0.3046, 0.662], ["O", 0.9177, 0.2689, 0.8245], ["O", 0.3124, 0.5282, 0.3229], ["O", 0.3267, 0.332, 0.1575], ["Si", 0.6321, 0.973, 0.735], ["La", 0.4551, 0.8101, 0.5759], ["O", 0.5548, 0.84, 0.0077], ["O", 0.0832, 0.5134, 0.4283], ["La", 0.0973, 0.8616, 0.3188], ["O", 0.6743, 0.6522, 0.819], ["O", 0.3052, 0.1096, 0.1411], ["O", 0.6874, 0.3107, 0.6765], ["Si", 0.644, 0.2444, 0.0061], ["La", 0.9779, 0.2124, 0.1968], ["Si", 0.8709, 0.7165, 0.3922], ["La", 0.7666, 0.7182, 0.6402], ["La", 0.3701, 0.3123, 0.7888], ["La", 0.4557, 0.0147, 0.9755], ["O", 0.871, 0.9956, 0.1717], ["O", 0.1151, 0.5654, 0.002], ["O", 0.7438, 0.6896, 0.4318], ["O", 0.6789, 0.0978, 0.6895], ["La", 0.1663, 0.762, 0.005], ["O", 0.552, 0.7209, 0.2003], ["O", 0.9138, 0.6464, 0.9694], ["Si", 0.9554, 0.9692, 0.0613], ["O", 0.6089, 0.1204, 0.034], ["O", 0.8831, 0.8212, 0.2993], ["O", 0.0207, 0.4116, 0.2485], ["O", 0.6456, 0.3233, 0.3337], ["La", 0.0941, 0.1447, 0.8704], ["O", 0.7118, 0.5233, 0.1432], ["O", 0.3155, 0.1407, 0.363], ["O", 0.2552, 0.2957, 0.5961], ["O", 0.3098, 0.8905, 0.9121], ["Si", 0.8559, 0.3429, 0.919], ["O", 0.4782, 0.4467, 0.4568], ["O", 0.5555, 0.6526, 0.6396], ["Si", 0.2784, 0.2327, 0.0758], ["O", 0.7003, 0.1908, 0.5045], ["O", 0.6332, 0.882, 0.6327], ["O", 0.4457, 0.6438, 0.8415], ["O", 0.8722, 0.5539, 0.6389], ["O", 0.7623, 0.4267, 0.8571], ["O", 0.5968, 0.2808, 0.8762]]}, "structure_after_r2scan": {"lattice_angstrom": [[12.026, 0.091, 0.44], [0.091, 11.783, -0.313], [0.44, -0.313, 11.82]], "sites_fractional": [["O", 0.5818, 0.3241, 0.0922], ["O", 0.1769, 0.3138, 0.8], ["O", 0.7278, 0.9342, 0.824], ["O", 0.5096, 0.2161, 0.6393], ["Si", 0.2602, 0.9446, 0.7893], ["Si", 0.5634, 0.0018, 0.3465], ["La", 0.7235, 0.6614, 0.0019], ["Si", 0.3607, 0.5557, 0.4359], ["O", 0.3515, 0.4435, 0.9398], ["O", 0.7203, 0.8319, 0.1572], ["O", 0.1138, 0.0974, 0.2708], ["Si", 0.2483, 0.0714, 0.2653], ["O", 0.5835, 0.1379, 0.3324], ["O", 0.9241, 0.0254, 0.7551], ["O", 0.816, 0.1941, 0.3009], ["Si", 0.0008, 0.5159, 0.6811], ["La", 0.6582, 0.5285, 0.35], ["O", 0.4141, 0.6832, 0.4441], ["O", 0.9454, 0.6413, 0.3065], ["La", 0.2676, 0.0772, 0.5431], ["O", 0.341, 0.6405, 0.0548], ["La", 0.216, 0.481, 0.1393], ["O", 0.2688, 0.938, 0.2897], ["Si", 0.6656, 0.3719, 0.7951], ["O", 0.3714, 0.1888, 0.9597], ["O", 0.7792, 0.2615, 0.0002], ["Si", 0.9675, 0.5051, 0.3328], ["O", 0.0626, 0.3962, 0.6307], ["O", 0.5032, 0.4808, 0.2285], ["O", 0.4823, 0.9673, 0.4517], ["O", 0.2767, 0.0809, 0.7708], ["O", 0.6936, 0.9572, 0.3468], ["O", 0.5189, 0.9677, 0.7708], ["La", 0.4421, 0.3084, 0.318], ["O", 0.157, 0.7291, 0.4506], ["O", 0.2928, 0.8834, 0.6621], ["O", 0.9014, 0.8051, 0.7528], ["O", 0.0723, 0.6222, 0.6253], ["O", 0.0882, 0.1797, 0.6486], ["Si", 0.6972, 0.2154, 0.3657], ["Si", 0.8635, 0.9226, 0.822], ["Si", 0.6385, 0.1963, 0.622], ["O", 0.1256, 0.9292, 0.8163], ["Si", 0.9947, 0.5389, 0.9499], ["O", 0.9811, 0.1043, 0.0344], ["O", 0.54, 0.5313, 0.0063], ["O", 0.2547, 0.5457, 0.5289], ["O", 0.9276, 0.7762, 0.5022], ["Si", 0.5804, 0.4623, 0.1146], ["O", 0.5241, 0.9463, 0.2244], ["Si", 0.5594, 0.5994, 0.7641], ["La", 0.3515, 0.7386, 0.2632], ["Si", 0.4145, 0.5604, 0.9611], ["O", 0.1783, 0.7393, 0.1901], ["O", 0.9422, 0.4145, 0.9876], ["O", 0.8484, 0.4558, 0.3676], ["O", 0.0212, 0.5273, 0.814], ["Si", 0.5818, 0.8304, 0.1594], ["La", 0.8982, 0.1737, 0.6424], ["O", 0.888, 0.9172, 0.9549], ["Si", 0.1383, 0.6037, 0.4964], ["Si", 0.7842, 0.9117, 0.2472], ["O", 0.5716, 0.4585, 0.7597], ["La", 0.072, 0.8407, 0.6309], ["O", 0.0445, 0.8983, 0.1005], ["O", 0.1619, 0.2443, 0.0492], ["O", 0.1131, 0.9735, 0.5046], ["Si", 0.1526, 0.3021, 0.6667], ["O", 0.9201, 0.2618, 0.8179], ["O", 0.3005, 0.548, 0.314], ["O", 0.326, 0.3143, 0.1626], ["Si", 0.6472, 0.9635, 0.7243], ["La", 0.4751, 0.8153, 0.5847], ["O", 0.5547, 0.8256, 0.0295], ["O", 0.0613, 0.5175, 0.4274], ["La", 0.0838, 0.873, 0.3185], ["O", 0.6685, 0.6508, 0.8187], ["O", 0.3044, 0.0917, 0.1359], ["O", 0.7153, 0.2991, 0.681], ["Si", 0.6449, 0.2351, 0.9984], ["La", 0.9839, 0.2293, 0.1997], ["Si", 0.8695, 0.7304, 0.3912], ["La", 0.7781, 0.6972, 0.6407], ["La", 0.3762, 0.2892, 0.7929], ["La", 0.4687, 0.9949, 0.9687], ["O", 0.8551, 0.9987, 0.1729], ["O", 0.1095, 0.5678, 0.006], ["O", 0.7469, 0.6895, 0.4299], ["O", 0.6925, 0.0872, 0.6817], ["La", 0.168, 0.7649, 0.0064], ["O", 0.5473, 0.7207, 0.2246], ["O", 0.9062, 0.6399, 0.9829], ["Si", 0.9455, 0.9769, 0.062], ["O", 0.613, 0.1086, 0.0153], ["O", 0.8742, 0.84, 0.3092], ["O", 0.0353, 0.4283, 0.2293], ["O", 0.6379, 0.3362, 0.3568], ["La", 0.091, 0.1454, 0.8685], ["O", 0.7009, 0.516, 0.1347], ["O", 0.3103, 0.15, 0.3581], ["O", 0.2727, 0.2791, 0.5993], ["O", 0.3133, 0.8915, 0.8978], ["Si", 0.8555, 0.3401, 0.9175], ["O", 0.4537, 0.46, 0.4486], ["O", 0.5617, 0.6456, 0.6392], ["Si", 0.2897, 0.2145, 0.0732], ["O", 0.7095, 0.1846, 0.499], ["O", 0.6625, 0.8688, 0.621], ["O", 0.4446, 0.6263, 0.8434], ["O", 0.8748, 0.5273, 0.6528], ["O", 0.7653, 0.4272, 0.8641], ["O", 0.6044, 0.2793, 0.875]]}, "run_times": ["r²SCAN and HSE06 on the channel in our DFT code, 2 runs (3 to 12 atoms): 24 to 45 s each on 16 vCPUs (AMD EPYC, Intel Xeon).", "melt, quench and vibrations of the glass with PET-MAD, 6 runs (112 atoms): 1,949 to 2,708 s each on 4 vCPUs (AMD EPYC).", "r²SCAN relaxation of the glass in our DFT code, 6 runs (112 atoms): 209 to 543 s each on 16 vCPUs (AMD EPYC).", "levels of the glass in our DFT code, once with HSE06 and twice with dielectric-dependent PBE0, 6 runs (112 atoms): 307 to 638 s each on 16 vCPUs (AMD EPYC).", "melt and quench of the film with PET-MAD, 16 runs (138 atoms): 1,611 to 3,012 s each on 4 vCPUs (AMD EPYC).", "relaxation of the sheet on the film with PET-MAD and D3, 16 runs (174 atoms): 402 to 832 s each on 4 vCPUs (AMD EPYC).", "r²SCAN+rVV10 relaxation of the stack in our DFT code, 16 runs (174 atoms): 75 to 143 s each on 16 vCPUs (AMD EPYC, Intel Xeon)."]}